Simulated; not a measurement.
{"formula": "Sr2Ca6IrAu", "space_group": "Fm-3m", "property": "Bader charges", "method": {"name": "r²SCAN, with Bader's analysis of the density", "program": "our DFT code", "known_error": "In our tests on over 100 crystals, our DFT code's and VASP's mean charges of an element differed by 0.01 e in the median, and by about 0.3 e at most, in perchlorates, where our DFT code's match a calculation with all the electrons."}, "notes": ["A Bader charge is not an oxidation state: in a salt it's usually smaller, and in an alloy it also counts how the atoms share the space.", "Our own script averages the atoms' charges, and gives any maximum of the density on a bond between two like atoms of a non-metal or metalloid to those atoms.", "Electrons between the atoms, as in an electride, count as an atom's unless the density has a maximum there.", "The values leave out spin–orbit coupling."], "values": {"mean_charges_e": {"Sr": 0.61, "Ca": 1.02, "Ir": -4.29, "Au": -3.04}, "mean_basin_volumes_Å3": {"Sr": 41.6, "Ca": 23.9, "Ir": 83.1, "Au": 71.5}}, "structure": {"cell": {"a": 11.512}, "sites": [["Sr", "8c", 0.25, 0.25, 0.25], ["Ca", "24e", 0.2417, 0, 0], ["Ir", "4a", 0, 0, 0], ["Au", "4b", 0.5, 0.5, 0.5]], "relaxed_in": "r²SCAN", "starting_structure": "a calculated one from the Alexandria database"}, "ground_state": {"method": "r²SCAN", "program": "our DFT code", "energy_above_hull_meV_per_atom": 36, "magnetic_order": "none"}, "run_times": {"this_property": ["Our DFT code, r²SCAN single point with Bader charges (10 atoms, 6×6×6 k-mesh): 24 s on 4 vCPUs (AMD EPYC)."]}}